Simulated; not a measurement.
{"formula": "Ag2PO4", "space_group": "Fddd", "property": "relaxed structure and formation energy", "method": {"name": "r²SCAN", "program": "dft", "known_error": "On oxides and halides in our tests, it missed measured formation enthalpies by 0.07 eV per atom and volumes by 1% on average. Its competing phases and elements may have used any of our builds. Put on one zero, their energies agreed within 0.13 meV per atom in nine of ten, but about one magnetic run in fifty ended in another state."}, "notes": ["A learned potential took the relaxation's first steps, and DFT finished it. No distortion of lower symmetry was looked for, except any that an order of spins or orbitals brings, so the crystal may be unstable against one.", "The hull is built from a list of measured and predicted phases of these elements, in the same method. Most of those were relaxed by a learned potential and then loosely by DFT, which in a few left the potential's cell as it was.", "In our tests the cohesive energies of 22 transition metals missed by 0.4 eV per atom on average, and a compound carries its elements' errors in proportion.", "The states at the Fermi level are averaged over about 0.1 eV.", "The formation energy is relative to fcc Ag, black P (measured enthalpies usually start from red P or else from white P, which lies higher) and O₂ molecules.", "Without a U, r²SCAN can turn an insulating oxide or halide with moments into a metal.", "r²SCAN can give a metal moments that are too large, or that the real one lacks, and can choose the wrong order."], "structure": {"origin_choice": 2, "cell": {"a": 5.705, "b": 10.519, "c": 11.965}, "sites": [["Ag", "16f", 0.125, 0.4369, 0.125], ["P", "8a", 0.125, 0.125, 0.125], ["O", "32h", 0.0272, 0.2873, 0.4493]], "relaxed_in": "r²SCAN", "before_relaxation": {"source": "a guess, made by putting other elements into another crystal's structure, and relaxing or resizing it with learned potentials", "space_group": "Fddd", "origin_choice": 2, "cell": {"a": 5.752, "b": 10.512, "c": 11.935}, "sites": [["Ag", "16f", 0.125, 0.4338, 0.125], ["P", "8a", 0.125, 0.125, 0.125], ["O", "32h", 0.0252, 0.2866, 0.4493]]}}, "values": {"formation_energy_eV_per_atom": -1.335, "energy_above_hull_meV_per_atom": 0, "cohesive_energy_eV_per_atom": 4.26, "band_gap_eV": 0.0, "states_at_fermi_level_per_eV_per_atom": 0.26, "unenhanced_sommerfeld_coefficient_mJ_per_K2_per_mol_of_atoms": 0.61, "density_g_per_cm3": 5.75, "volume_Å3_per_atom": 12.82, "magnetic_order": "ferromagnetic", "kind_of_order_is_decided_in_this_method": true, "net_moment_μB_per_formula_unit": 1.0, "dimensions_of_bonding": 3, "is_polar": false, "nearest_neighbours_Å": {"P–O": 1.55, "Ag–O": 2.19}, "neighbours": {"Ag": "6 O (2 at 2.19, 2 at 2.42 and 2 at 2.67 Å) and 2 Ag at 3.14 Å", "P": "4 O at 1.55 Å", "O": "1 P at 1.55 Å and 3 Ag (1 at 2.19, 1 at 2.42 and 1 at 2.67 Å)"}, "lowest_mixture_of_other_formulas": [{"formula": "Ag3P2O7", "space_group": "C2/c", "share_of_atoms": 0.571, "formation_energy_eV_per_atom": -1.503, "structure_is_from": "OQMD"}, {"formula": "Ag3PO4", "space_group": "C2/c", "share_of_atoms": 0.381, "formation_energy_eV_per_atom": -1.234, "structure_is_by_analogy": true}, {"formula": "O2", "space_group": "C2/m", "share_of_atoms": 0.048, "formation_energy_eV_per_atom": -0.028, "structure_is_from": "the Materials Project"}], "energy_above_that_mixture_meV_per_atom": -5}, "notes_on_the_results": {"notes": ["Through its 6 O, Ag shares edges with 4 Ag and 1 P, and corners with 4 Ag (Ag–O–Ag 121°) and 4 P. Through its 4 O, P shares edges with 2 Ag, and corners with 8 Ag.", "The Ag₃PO₄ in the mixture lies 12 meV per atom below a measured form, which is in space group P-43n (COD 1007043).", "Another structure of this formula, one built by analogy with a form of Cu₂PO₄, in space group P-1, lies 23 meV per atom above the crystal.", "The relaxed crystal is itself among the listed phases, one built by analogy with a form of Ag₂SO₄.", "It has no gap, as the valence and conduction bands overlap, by at least 0.35 eV."]}, "run_times": {"relaxation_and_ground_state": ["The learned potential PET-MAD, first guess at the structure, which DFT may not use (14 atoms): 12 s on 4 vCPUs (AMD EPYC).", "r²SCAN single point, 8 runs (14 atoms): from 8 s (5×5×5 k-mesh, light settings) to 21 s (5×5×5 k-mesh, spin-polarised, light settings) on 4 vCPUs (AMD EPYC), summing to 1.8 min.", "r²SCAN single point, 8 runs (spin-polarised): from 8 s (14 atoms, 5×5×5 k-mesh, light settings) to 26 s (14 atoms, 500 k-points) on 16 vCPUs (AMD EPYC), summing to 1.8 min.", "r²SCAN relaxation, 6 runs (spin-polarised): from 16 s (14 atoms, 240 k-points, 6 steps) to 68 s (28 atoms, 120 k-points, 10 steps) on 16 vCPUs (AMD EPYC), summing to 4.0 min.", "r²SCAN single point with band energies, 5 runs (14 atoms, 500 k-points, spin-polarised): from 16 s (bands at 18 k-points) to 24 s (bands at 258 k-points) on 16 vCPUs (AMD EPYC), summing to 90 s.", "Together these used 2.1 vCPU-hours."]}}